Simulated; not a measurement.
{"formula": "CrTi4Se8", "space_group": "R-3m", "property": "orbital make-up of the electronic states", "method": {"name": "r²SCAN, with Löwdin's projections of the states", "program": "our DFT code", "known_error": "In our tests on 61 crystals, our DFT code and VASP agreed within 0.05 eV on a centre and 1 point on a share nine times in ten, but another choice of orbitals often changes a share by 10 to 60% of itself, and typically moves a centre by 0.1 eV, or by 0.3 for an early metal's d and 0.7 for a metal's p."}, "notes": ["Our DFT code projects the states on free atoms' orbitals, made orthogonal by Löwdin's method, and our own script averages over energy, so counts and shares are approximate.", "A shell's centre is the mean energy of the middle 80% of its filled states, over all its element's atoms, and its marks are the means around their 10% and 90% points. Its count includes its share of the bonds, so a formally empty shell has one too.", "Energies are from the Fermi level, and states are counted down to −17 eV. A shell may have gaps between its marks, so its centre is a mean and needn't be a level. Weight in a distant band can pull a mark far out, and the centre too.", "Densities of states are of both spins, and are converged to about 5%, except beside narrow peaks and in dips. Those at the Fermi level are averaged over about 0.1 eV, so beside a steep edge they take in its tail.", "The rest of the states lies in shells that aren't named, such as most elements' outer s, or in no orbital, as between the atoms. Most metals' empty p shells aren't projected on, so their neighbours' counts and shares take in part of that weight.", "These states are calculated without spin–orbit coupling, which would split Se 4p.", "The remaining notes are on the crystal's structure and ground state.", "Without a U, r²SCAN can turn an insulating sulfide or selenide with moments into a metal, as r²SCAN did GaV₄S₈ in our tests, though most such metals had no gap in HSE06 either.", "r²SCAN can give a metal moments that are too large, or that the real one lacks, and can choose the wrong order."], "caution": "The crystal's structure or ground state is in some doubt; see the notes after the results.", "structure": {"cell": {"a": 7.179, "c": 19.136}, "sites": [["Cr", "3a", 0, 0, 0], ["Ti", "3b", 0, 0, 0.5], ["Ti", "9d", 0.5, 0, 0.5], ["Se", "6c", 0, 0, 0.2452], ["Se", "18h", 0.1674, 0.8326, 0.5807]], "relaxed_in": "r²SCAN", "starting_structure": "a calculated one from the Alexandria database"}, "values": {"filled_shells": {"Cr 3d": {"electrons_per_atom": 4.8, "centre_eV": -2.05, "lower_mark_eV": -4.5, "upper_mark_eV": -0.4}, "Ti 3d": {"electrons_per_atom": 2.7, "centre_eV": -2.93, "lower_mark_eV": null, "upper_mark_eV": -0.3}, "Se 4p": {"electrons_per_atom": 4.6, "centre_eV": -3.47, "lower_mark_eV": -5.2, "upper_mark_eV": -1.7}}, "states_at_the_fermi_level_per_eV_per_atom": 0.47, "mean_states_per_eV_per_atom_in_ranges_from_the_fermi_level": {"−1.5 to 0 eV": 0.37, "−0.3 to 0 eV": 0.39, "0 to 0.3 eV": 0.62, "0 to 1.5 eV": 0.99}, "shares_at_the_fermi_level_percent": {"Ti 3d": 67, "Cr 3d": 15, "Se 4p": 12, "the rest": 6}, "states_at_the_fermi_level_per_eV_per_atom_of_its_element": {"Cr 3d": 0.91, "Ti 3d": 1.01, "Se 4p": 0.094}}, "ground_state": {"method": "r²SCAN", "program": "our DFT code", "energy_above_hull_meV_per_atom": 50, "magnetic_order": "ferromagnetic"}, "notes_on_the_results": {"notes": ["Part of Ti 3d lies far down, among the s bands, which pull its lower mark down to −7.1 eV, so that isn't given as a value.", "Within 1.5 eV of the Fermi level the density of states, per eV and atom and averaged over about 0.1 eV, is highest (1.52) at +1.35 eV. Within 1.5 eV of the Fermi level it is lowest (0.099) at −0.70 eV.", "The remaining notes are on the crystal's structure and ground state.", "The crystal lies 50 meV per atom above another structure of this formula, one from OQMD in space group C2/m."]}, "run_times": {"this_property": ["Our DFT code, r²SCAN single point with density of states (13 atoms, 6×6×6 k-mesh, 11×11×11 k-mesh for the density of states, spin-polarised): 2.0 min on 16 vCPUs (Intel Xeon)."]}}